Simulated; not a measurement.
{"material": "amorphous Al₃₅Si₂₇Hf₂₃Zr₁₅ oxide", "family": "amorphous high-κ oxides", "design": {"base": "Al", "second": "Si", "second_percent": 27, "third": "Hf", "third_percent": 23, "fourth": "Zr", "fourth_percent": 15, "nitrogen": 0}, "nominal_atomic_percent": {"Al": 12.39, "Hf": 8.14, "O": 64.6, "Si": 9.56, "Zr": 5.31}, "method": "One cell of this glass, which learned potentials quenched from the melt and DFT then relaxed. One cell's values scatter about the glass's. Springs kept the hot anions from pairing. So fast a quench leaves more disorder than a real glass has, and the composition may really crystallise or unmix. VASP then calculated the cells in r²SCAN+rVV10 at one k-point, without spin. A cell counts as relaxed if no force is over 0.15 eV/Å. A learned potential proposes how the ions follow a strain or a field, and directions in which it slides are pinned. That can leave one cell's modulus a fifth too high. The moduli are Voigt's averages, an upper bound. Neighbours are counted within 1.32 times the cation's usual distance to its three nearest anions, and their means are over the cations. The mean bond length averages each kind of bond's median. The formation energy is from the elements' crystals and molecules, whose runs had their own cutoff and k-meshes, with no correction. The electrons' responses are plain r²SCAN's. The spectrum is of independent electrons on a finer mesh, with the empty bands raised by HSE06's shift. Tauc's line is fitted where α is 30,000 to 200,000 per cm, and no gap is given where it ends well below the cells' lowest transitions. The index is at 633 nm, from ε∞ in a finite field, with that spectrum's dispersion.", "check_against_measurements": {"summary": "Against measurements on dense films and bulk glasses of oxides and oxynitrides, this method's mean error, and its root-mean-square error in a change, were: density 1% low and 5% (45 cases); Young's modulus 18% low and 21% (29 cases); index 1% high and 3% (34 cases); dielectric constant κ 3% low and 37% (76 cases); Tauc gap 13% low and 23% (31 cases, and 1 with no value). Over amorphous materials of all sorts, they were 1% high and 2% for 50 bond lengths, and 1% high and 13% for 53 coordination numbers. No formation energy or thermal conductivity was compared.", "properties": {"density": {"bar": "met", "least_change_taken_as_resolved": "12%"}, "Young's modulus": {"bar": "missed, with an error in a change of 21% (23% among films), against a bar of 11% and 64% for predicting no change", "least_change_taken_as_resolved": "26%"}, "refractive index": {"bar": "missed, with an error in a change of 4.1% among films, against a bar of 3.5% and 19% for predicting no change", "least_change_taken_as_resolved": "7%"}, "dielectric constant κ": {"bar": "missed, with an error in a change of 37% (45% among films), against a bar of 15% and 90% for predicting no change", "least_change_taken_as_resolved": "57%"}, "Tauc gap": {"bar": "missed, with an error in a change of 23%, against a bar of 9% and 39% for predicting no change", "least_change_taken_as_resolved": "26%"}, "mean bond length": {"bar": "missed, with an error in a change of 2.7% among films, against a bar of 2% and 22% for predicting no change", "least_change_taken_as_resolved": "4%"}, "mean coordination number": {"bar": "missed, with an error in a change of 13% (15% among films), against a bar of 10% and 69% for predicting no change", "least_change_taken_as_resolved": "17%"}}}, "atoms_in_the_cell": {"Al": 12, "Hf": 8, "O": 62, "Si": 9, "Zr": 5}, "density_g_per_cm3": 4.833, "mean_coordination": 4.971, "mean_bond_length_angstrom": 1.907, "formation_energy_ev_per_atom": -3.3, "static_dielectric_constant": 11.976, "refractive_index": 1.798, "tauc_gap_ev": 5.557, "electronic_dielectric_constant": 3.163, "hse06_gap_between_levels_at_gamma_ev": 5.515, "failures": ["It gave no elastic constants. They came out unstable, which this method's noise can cause."], "structure_from_the_learned_potential": {"cubic_cell_side_angstrom": 10.654, "positions_angstrom": {"Al": [[9.314, 7.997, 5.537], [5.451, 6.957, 8.858], [0.141, 1.681, 5.918], [9.009, 4.691, 1.545], [1.216, 7.766, 4.443], [7.899, 7.806, 1.903], [10.473, 0.16, 8.229], [3.862, 4.256, 10.021], [7.833, 0.817, 6.018], [6.069, 5.937, 1.425], [0.475, 0.598, 0.708], [6.878, 9.157, 4.576]], "Hf": [[5.99, 6.307, 4.573], [9.622, 10.413, 3.536], [6.249, 2.987, 0.015], [7.285, 3.711, 7.098], [3.806, 3.992, 4.089], [1.498, 3.754, 1.663], [7.309, 0.23, 1.502], [3.023, 1.85, 7.456]], "O": [[0.376, 3.79, 8.852], [0.204, 1.322, 9.745], [0.069, 1.154, 4.263], [10.599, 6.61, 5.077], [1.657, 9.971, 0.6], [1.801, 5.982, 7.577], [6.257, 7.207, 2.666], [8.955, 4.274, 3.369], [5.927, 1.746, 1.863], [3.982, 0.499, 3.353], [1.626, 1.743, 1.404], [1.495, 7.427, 2.756], [7.771, 2.555, 5.42], [3.047, 8.605, 9.456], [7.62, 9.372, 2.932], [4.26, 2.484, 10.592], [10.587, 8.976, 4.612], [8.883, 10.468, 8.981], [3.655, 0.531, 8.886], [3.924, 1.053, 5.953], [8.67, 5.105, 7.112], [9.186, 7.745, 7.226], [7.364, 8.934, 0.52], [7.022, 1.268, 7.557], [5.437, 7.244, 0.141], [9.682, 6.195, 9.269], [0.011, 5.562, 1.592], [3.396, 3.178, 2.289], [1.234, 1.067, 7.204], [1.579, 4.353, 3.608], [3.141, 3.518, 5.919], [6.247, 3.594, 8.789], [1.021, 7.474, 0.093], [8.682, 2.553, 9.105], [5.273, 2.536, 4.344], [4.658, 7.082, 7.076], [9.62, 0.17, 1.494], [0.127, 3.402, 5.986], [0.678, 9.404, 8.819], [2.271, 4.741, 0.111], [8.382, 9.872, 5.319], [9.681, 8.001, 2.0], [6.091, 4.835, 6.035], [7.894, 6.072, 1.239], [3.978, 9.47, 7.04], [7.112, 6.647, 8.569], [5.158, 10.068, 0.956], [5.237, 4.681, 0.542], [5.826, 4.763, 3.196], [3.246, 3.581, 8.432], [7.71, 7.464, 4.872], [5.27, 8.338, 4.93], [10.183, 3.375, 0.641], [5.468, 9.022, 9.128], [4.266, 5.674, 8.986], [6.204, 0.178, 4.985], [7.679, 3.49, 1.347], [2.616, 8.038, 5.39], [9.506, 0.925, 6.817], [8.07, 1.194, 3.172], [3.98, 5.82, 4.852], [6.997, 1.034, 10.248]], "Si": [[10.166, 2.813, 9.745], [8.627, 6.486, 8.049], [7.91, 1.042, 8.894], [5.789, 8.832, 0.118], [4.053, 8.223, 6.036], [3.989, 9.652, 8.62], [4.816, 0.978, 4.652], [1.555, 8.91, 10.043], [0.369, 7.179, 1.651]], "Zr": [[10.504, 4.675, 4.638], [3.792, 1.22, 1.479], [3.548, 5.218, 7.075], [0.908, 5.648, 9.264], [7.15, 2.976, 3.391]]}}, "structure_relaxed_by_dft": {"cubic_cell_side_angstrom": 10.586, "positions_angstrom": {"Al": [[9.253, 7.992, 5.514], [5.422, 6.914, 8.814], [0.172, 1.622, 5.848], [8.952, 4.655, 1.527], [1.215, 7.708, 4.437], [7.863, 7.761, 1.875], [10.408, 0.11, 8.137], [3.815, 4.245, 9.984], [7.779, 0.81, 5.937], [6.019, 5.89, 1.46], [0.463, 0.598, 0.665], [6.829, 9.093, 4.518]], "Hf": [[5.946, 6.282, 4.542], [9.582, 10.328, 3.472], [6.185, 2.96, 0.01], [7.244, 3.68, 7.055], [3.714, 3.979, 4.08], [1.448, 3.737, 1.69], [7.281, 0.245, 1.489], [2.98, 1.847, 7.437]], "O": [[0.397, 3.759, 8.738], [0.208, 1.302, 9.632], [0.113, 1.148, 4.177], [10.522, 6.59, 5.07], [1.649, 9.901, 0.616], [1.788, 5.96, 7.471], [6.209, 7.213, 2.652], [8.891, 4.242, 3.347], [5.878, 1.74, 1.859], [3.905, 0.508, 3.372], [1.59, 1.732, 1.39], [1.525, 7.386, 2.751], [7.74, 2.557, 5.377], [3.06, 8.533, 9.423], [7.595, 9.317, 2.897], [4.201, 2.467, 10.534], [10.546, 8.944, 4.597], [8.82, 10.367, 8.899], [3.61, 0.537, 8.883], [3.987, 1.062, 6.001], [8.655, 5.083, 6.998], [9.123, 7.736, 7.205], [7.332, 8.892, 0.504], [6.955, 1.247, 7.474], [5.414, 7.188, 0.149], [9.629, 6.121, 9.221], [0.007, 5.52, 1.608], [3.342, 3.177, 2.276], [1.245, 0.961, 7.122], [1.515, 4.336, 3.643], [3.094, 3.466, 5.899], [6.156, 3.563, 8.71], [1.033, 7.401, 0.105], [8.616, 2.543, 8.991], [5.215, 2.551, 4.313], [4.669, 7.041, 7.033], [9.53, 0.183, 1.427], [0.172, 3.332, 6.002], [0.682, 9.3, 8.765], [2.23, 4.714, 0.139], [8.338, 9.786, 5.267], [9.646, 7.984, 1.997], [6.035, 4.787, 5.987], [7.845, 6.036, 1.241], [3.971, 9.426, 7.015], [7.071, 6.548, 8.501], [5.096, 10.004, 0.96], [5.195, 4.656, 0.544], [5.807, 4.769, 3.138], [3.19, 3.58, 8.404], [7.669, 7.403, 4.839], [5.234, 8.308, 4.896], [10.112, 3.359, 0.6], [5.464, 8.969, 9.07], [4.198, 5.672, 8.954], [6.185, 0.192, 4.914], [7.642, 3.446, 1.316], [2.594, 8.011, 5.388], [9.446, 0.892, 6.737], [8.043, 1.186, 3.166], [3.933, 5.804, 4.828], [6.946, 1.023, 10.167]], "Si": [[10.106, 2.797, 9.634], [8.594, 6.44, 7.989], [7.849, 1.014, 8.807], [5.75, 8.775, 0.135], [4.034, 8.184, 6.012], [3.982, 9.603, 8.591], [4.785, 0.994, 4.639], [1.563, 8.831, 9.994], [0.39, 7.125, 1.657]], "Zr": [[10.364, 4.64, 4.712], [3.726, 1.195, 1.475], [3.55, 5.18, 7.038], [0.943, 5.606, 9.182], [7.091, 2.962, 3.362]]}}, "run_times": ["melt and quench on the learned potential PET-MAD-S 1.6 (with VASP's single points, to correct its pressure), 6 runs (96 to 99 atoms): 6,028 to 8,224 s each on 4 vCPUs (AMD EPYC).", "r²SCAN+rVV10 relaxation in VASP, 6 runs (96 to 99 atoms): 416 to 603 s each on 16 vCPUs (AMD EPYC, Intel Xeon).", "r²SCAN response to a field in VASP, 4 runs (96 to 99 atoms): 1,099 to 1,766 s each on 16 vCPUs (AMD EPYC, Intel Xeon).", "r²SCAN+rVV10 force constants in VASP, 4 runs (96 to 99 atoms): 587 to 779 s each on 16 vCPUs (AMD EPYC).", "r²SCAN+rVV10 elastic constants in VASP, 4 runs (96 to 99 atoms): 638 to 2,287 s each on 16 vCPUs (AMD EPYC, Intel Xeon).", "HSE06 levels in VASP, 4 runs (96 to 99 atoms): 180 to 240 s each on 16 vCPUs (AMD EPYC, Intel Xeon).", "r²SCAN optical spectrum in VASP, 4 runs (96 to 99 atoms): 575 to 1,017 s each on 16 vCPUs (AMD EPYC).", "r²SCAN+rVV10 elastic constants in VASP, with no result, 2 runs: 1,057 to 1,132 s each on 16 vCPUs (AMD EPYC)."]}